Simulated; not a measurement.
{"formula": "SrHgPb", "space_group": "P6_3mc", "property": "pair of antisites", "of": {"defect": "Hg and Pb on each other's sites", "charge": 0}, "method": {"name": "r²SCAN supercell, relaxed in a fixed cell", "program": "dft", "known_error": "It wasn't checked against measurement; in our tests larger cells changed it by up to 0.52 eV, and may change it by more where the two atoms aren't neighbours or leave their sites."}, "notes": ["Two nearby atoms of unlike elements, from among Hg, Pb and Sr, were exchanged in a supercell of 48 atoms that repeats every 10.1 Å, and all atoms were relaxed in the fixed cell.", "The values leave out spin–orbit coupling."], "caution": "The crystal's structure or ground state is in some doubt; see the notes after the results.", "values": {"energy_to_exchange_two_nearby_atoms_eV": 0.28}, "structure": {"cell": {"a": 5.047, "c": 8.3}, "sites": [["Sr", "2a", 0, 0, 0], ["Hg", "2b", "1/3", "2/3", 0.1933], ["Pb", "2b", "1/3", "2/3", 0.7864]], "relaxed_in": "r²SCAN", "starting_structure": "a calculated one from the Materials Project"}, "ground_state": {"method": "r²SCAN", "program": "dft", "energy_above_hull_meV_per_atom": 0, "magnetic_order": "none"}, "notes_on_the_results": {"notes": ["The cheapest pair that stays exchanged is Hg–Pb (3.38 Å), whose exchange takes 0.28 eV.", "The mean distance to the atoms that were nearest to each site goes from 3.17 to 3.23 Å with Pb on Hg's site (3 Sr and 3 Pb, which end at 3.13 to 3.34 Å) and from 3.01 to 2.85 Å with Hg on Pb's site (3 Hg).", "A learned potential (PET-OMat) gave DFT its first guesses, and found no other low minimum by pushing the atoms around this pair, leaving aside any in which it goes back. Also relaxed: Hg–Pb (3.01 Å), 0.12 eV higher; Hg–Sr (3.87 Å), 1.91 eV higher. Hg–Sr (3.33 Å) doesn't count, since on relaxing one of the two atoms goes back to its own site. Further pairs were relaxed only with that potential, which puts Pb–Sr (3.76 Å) and Pb–Sr (3.41 Å) higher, though it can misrank them.", "The remaining notes are on the crystal's structure and ground state.", "Learned potentials relaxed some other structures of this formula and put them higher, and DFT didn't calculate them, so one may still be lower.", "Spin–orbit coupling takes the ground state's density of states at the Fermi level from 0.12 to 0.16 per eV per atom."]}, "run_times": {"this_property": ["The learned potential PET-OMat, relaxations of a supercell with an antisite pair, 2 runs (48 atoms): 43 s (1 defect position) and 51 s (5 defect positions) on 16 vCPUs.", "r²SCAN relaxation in a fixed cell, 6 runs (48 atoms, 18 k-points): from 52 s (6 steps) to 3.8 min (18 steps) on 16 vCPUs (AMD EPYC), summing to 9.5 min.", "r²SCAN single point, 2 runs (6 atoms): 11 s (144 k-points) and 29 s (1,152 k-points) on 4 vCPUs (AMD EPYC).", "r²SCAN single point, 4 runs (48 atoms, 144 k-points): 1.8 to 3.8 min each on 16 vCPUs, summing to 12 min.", "Together these used 6.2 vCPU-hours.", "Its runs, timed or not, include those on the perfect crystal."]}}